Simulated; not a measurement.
{"formula": "SrPdPtIn", "space_group": "R3m", "property": "electric field gradients and quadrupole couplings", "method": {"name": "r²SCAN", "program": "our DFT code", "known_error": "These runs use's own PAW data, which differ from the ground state's."}, "notes": ["The gradients are for atoms at rest. Vzz is the tensor's principal value of largest size. A coupling is the size of eQVzz/h, for the isotope's tabulated quadrupole moment Q (Stone, IAEA, INDC(NDS)-0833, 2021).", "Spin–orbit coupling is left out, which can move the gradients at and beside Pt and In. In our tests it moved some heavy elements' by next to nothing, and Bi's in Bi₂Se₃ by over half.", "We haven't compared a gradient at Pt with measurement, so the known error doesn't cover it."], "caution": "Some of these results are doubtful; see the notes after them.", "values": {"sites": {"Sr": {"Vzz_1e21_V_per_m2": -7.66, "asymmetry": 0.0, "isotope": "87Sr", "quadrupole_coupling_size_MHz": 56.5, "highest_NQR_line_MHz": 9.42}, "Pd": {"Vzz_1e21_V_per_m2": 7.85, "asymmetry": 0.0, "isotope": "105Pd", "quadrupole_coupling_size_MHz": 125, "highest_NQR_line_MHz": 37.6}, "Pt": {"Vzz_1e21_V_per_m2": 21.5, "asymmetry": 0.0, "Vzz_axis": "along c"}, "In": {"Vzz_1e21_V_per_m2": 21.2, "asymmetry": 0.0, "isotope": "115In", "quadrupole_coupling_size_MHz": 395, "highest_NQR_line_MHz": 65.9}}}, "structure": {"cell": {"a": 4.622, "c": 15.538}, "sites": [["Sr", "3a", 0, 0, 0], ["Pd", "3a", 0, 0, 0.1974], ["Pt", "3a", 0, 0, 0.8004], ["In", "3a", 0, 0, 0.4959]], "relaxed_in": "r²SCAN", "starting_structure": "a calculated one from the Alexandria database"}, "ground_state": {"method": "r²SCAN", "program": "our DFT code", "energy_above_hull_meV_per_atom": 62, "magnetic_order": "none"}, "notes_on_the_results": {"notes": ["By Löwdin's projections in our DFT code, Pt's d orbitals hold 9.17 electrons, and dxy + dx²−y² − (dxz + dyz)/2 − dz² is −0.12, with z along the axis of Vzz. These counts move charge from anions to cations, so they compare only between sites with like neighbours, and to about 0.03 electron. A positive imbalance makes Vzz more positive, but uneven p orbitals, which aren't counted, often outweigh it.", "The gradient at Pd and Pt is what is left of large parts that cancel. In our repeats of gradients over 0.3 × 10²¹ V/m² that passed our other checks, our DFT code's and VASP's sizes differed by over a quarter at 3 of 36 sites of Pd.", "At Sr, Pd and In, a coarser mesh of k-points may change the gradient by up to a quarter, or by 0.04 × 10²¹ V/m² where it is small."]}, "run_times": {"this_property": ["Our DFT code, r²SCAN single point with electric field gradients (4 atoms, 12,096 k-points): 1.7 min on 4 vCPUs (Intel Xeon).", "Our DFT code, r²SCAN single point with electric field gradients on a coarser k-mesh as a check (4 atoms, 5,324 k-points): 65 s on 4 vCPUs (Intel Xeon).", "Our DFT code, r²SCAN single point (4 atoms, 2,560 k-points): 29 s on 4 vCPUs (AMD EPYC).", "Together these used 13 vCPU-minutes."]}}